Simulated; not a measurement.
{"series": "Reduction of M(IV) with only water's ligands, at a net charge of +3, to M(III), with a proton for each electron", "what_changes": "the element M", "about": "These values are gathered from the members' own records, and the series may have further members that aren't given here. A pair of members is compared in the methods that have both. The methods disagree on it if two put it in opposite orders, each by more than any stated margin, and it's otherwise too close to tell if one is within that margin. Signs are counted likewise. A percentage is null where the mean size is within the margin. Agreement between methods doesn't show that they're right.", "quantities": [{"quantity": "standard potential against the hydrogen electrode, in V, with 12 outer waters", "methods_and_checks": ["Single points in def2-TZVPD and SMD water, with any CCSD(T) in a local approximation (DLPNO) and near its basis limit, on B3LYP-D4's structures and vibrations of the lowest forms that a learned potential proposed, at 25 °C. Any CCSD(T) has ωB97M-V's outer waters. All methods share their arrangements, which scatter by about 6 kJ/mol a solute, so small differences between members may be chance. Against 76 potentials that were measured, or follow from measured constants, ωB97M-V's values with 12 outer waters were 0.20 V off on average (34% of their mean size), with a mean error of +0.12. The other methods' average misses were: PBE0-D3(BJ) 0.19, r²SCAN-D4 0.31, CCSD(T) 0.08 (on 12). Between like-charged cases that differ only in the ion or the ligand, the 104 changes were off by 35% of their measured mean size, and 96% of the 83 of 0.2 V or more had the right sign. Within one oxidation state, the 46 changes were off by 14% of their measured mean size, and 100% of the 35 of 0.2 V or more had the right sign. The check of ωB97M-V, whose marks were 0.3 V, 50% and 85%, was passed."], "members": [{"member": "Ti", "note": "[Ti(OH)(H₂O)₅]³⁺ + H⁺ + e⁻ ⇌ [Ti(H₂O)₆]³⁺.", "ωB97M-V": 0.51, "PBE0-D3(BJ)": 0.35, "r²SCAN-D4": -0.25}, {"member": "Ce", "note": "[Ce(OH)(H₂O)₇]³⁺ + H⁺ + e⁻ ⇌ [Ce(H₂O)₈]³⁺.", "ωB97M-V": 2.1, "PBE0-D3(BJ)": 2.11, "r²SCAN-D4": 1.09}], "agreement": {"margin": 0.05, "all methods": {"on_each_member's_sign": {"agree": 1, "disagree": 1}, "on_each_pair's_order": {"agree": 1, "disagree": 0}}, "PBE0-D3(BJ) against ωB97M-V": {"on_each_member's_sign": {"agree": 2, "disagree": 0}, "on_each_pair's_order": {"agree": 1, "disagree": 0}, "mean_difference": -0.075, "mean_absolute_difference_as_percent_of_the_mean_size": 6.5, "mean_absolute_difference_in_changes_between_members_as_percent_of_their_mean_size": 10.7}, "r²SCAN-D4 against ωB97M-V": {"on_each_member's_sign": {"agree": 1, "disagree": 1}, "on_each_pair's_order": {"agree": 1, "disagree": 0}, "mean_difference": -0.885, "mean_absolute_difference_as_percent_of_the_mean_size": 67.8, "mean_absolute_difference_in_changes_between_members_as_percent_of_their_mean_size": 15.7}}}, {"quantity": "standard potential against the hydrogen electrode, in V, with no outer waters", "methods_and_checks": ["Single points in def2-TZVPD and SMD water, with any CCSD(T) in a local approximation (DLPNO) and near its basis limit, on B3LYP-D4's structures and vibrations of the lowest forms that a learned potential proposed, at 25 °C. Each species' form was chosen by ωB97M-V, allowing for outer waters, and so needn't be its lowest without them, or in another method. Against 76 potentials that were measured, or follow from measured constants, ωB97M-V's values with no outer waters were 0.47 V off on average (83% of their mean size), with a mean error of +0.43. The other methods' average misses were: PBE0-D3(BJ) 0.36, r²SCAN-D4 0.27, LC-ωPBE-D3(BJ) 0.44, CCSD(T) 0.29 (on 12). Between like-charged cases that differ only in the ion or the ligand, the 104 changes were off by 29% of their measured mean size, and 99% of the 83 of 0.2 V or more had the right sign. Within one oxidation state, the 46 changes were off by 18% of their measured mean size, and 100% of the 35 of 0.2 V or more had the right sign. The check of ωB97M-V, whose marks were 0.3 V, 50% and 85%, was missed."], "members": [{"member": "Ti", "note": "[Ti(OH)(H₂O)₅]³⁺ + H⁺ + e⁻ ⇌ [Ti(H₂O)₆]³⁺.", "ωB97M-V": 1.02, "PBE0-D3(BJ)": 0.88, "r²SCAN-D4": 0.31, "LC-ωPBE-D3(BJ)": 1.11}, {"member": "Ce", "note": "[Ce(OH)(H₂O)₇]³⁺ + H⁺ + e⁻ ⇌ [Ce(H₂O)₈]³⁺.", "ωB97M-V": 2.22, "PBE0-D3(BJ)": 2.22, "r²SCAN-D4": 1.23, "LC-ωPBE-D3(BJ)": 2.62}], "agreement": {"margin": 0.05, "all methods": {"on_each_member's_sign": {"agree": 2, "disagree": 0}, "on_each_pair's_order": {"agree": 1, "disagree": 0}}, "PBE0-D3(BJ) against ωB97M-V": {"on_each_member's_sign": {"agree": 2, "disagree": 0}, "on_each_pair's_order": {"agree": 1, "disagree": 0}, "mean_difference": -0.07, "mean_absolute_difference_as_percent_of_the_mean_size": 4.3, "mean_absolute_difference_in_changes_between_members_as_percent_of_their_mean_size": 11.7}, "r²SCAN-D4 against ωB97M-V": {"on_each_member's_sign": {"agree": 2, "disagree": 0}, "on_each_pair's_order": {"agree": 1, "disagree": 0}, "mean_difference": -0.85, "mean_absolute_difference_as_percent_of_the_mean_size": 52.5, "mean_absolute_difference_in_changes_between_members_as_percent_of_their_mean_size": 23.3}, "LC-ωPBE-D3(BJ) against ωB97M-V": {"on_each_member's_sign": {"agree": 2, "disagree": 0}, "on_each_pair's_order": {"agree": 1, "disagree": 0}, "mean_difference": 0.245, "mean_absolute_difference_as_percent_of_the_mean_size": 15.1, "mean_absolute_difference_in_changes_between_members_as_percent_of_their_mean_size": 25.8}}}]}